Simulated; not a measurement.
{"formula": "Cs2RbBr3", "space_group": "Immm", "property": "spin–orbit splittings at the band edges", "method": {"name": "r²SCAN with spin–orbit coupling", "program": "dft", "known_error": "In our tests on 11 semiconductors with no atom heavier than tellurium, r²SCAN's split-off energies were typically 5% under the measured ones (in Carrier and Wei, arXiv:cond-mat/0403409), while its gaps are usually too narrow, and its spin splittings have had only one test against measurement (Sakano et al., arXiv:1205.3005)."}, "notes": ["The bands, and so the gap, were made self-consistent with spin–orbit coupling, with no atom moved.", "The crystal has an inversion, which with time reversal keeps every level twofold, so no band's spins are split.", "The remaining notes are on the crystal's structure and ground state.", "The gap of a halide in r²SCAN+rVV10 is typically 25 to 35% too narrow, by our tests."], "caution": "Some of these results are doubtful; see the notes after them.", "structure": {"cell": {"a": 4.997, "b": 7.113, "c": 15.108}, "sites": [["Cs", "4i", 0, 0, 0.331], ["Rb", "2a", 0, 0, 0], ["Br", "2d", 0.5, 0, 0.5], ["Br", "4j", 0.5, 0, 0.1569]], "relaxed_in": "r²SCAN+rVV10", "starting_structure": "a calculated one from the Alexandria database"}, "values": {"r²SCAN_gap_without_the_coupling_eV": 4.96, "r²SCAN_gap_with_the_coupling_eV": 4.81, "valence_top_at": "Γ", "conduction_bottom_at": "Γ", "valence_spin_splitting_meV": 0, "valence_spin_splitting_coefficient_α_eV_Å": 0, "conduction_spin_splitting_meV": 0, "conduction_spin_splitting_coefficient_α_eV_Å": 0}, "ground_state": {"method": "r²SCAN+rVV10", "program": "dft", "energy_above_hull_meV_per_atom": 34, "magnetic_order": "none"}, "notes_on_the_results": {"notes": ["Without the coupling, the valence edge at Γ has three levels within 12 meV. With it, the second pair of levels there lies 4.7 meV lower than the first, and the third 174 meV lower. The closest fit to one threefold level has a split-off energy of 172 meV. That doesn't count as a value, since without the coupling another level lies only 60 meV beyond them, and may be among those pairs.", "Without the coupling, the conduction edge isn't a threefold level that lies clear of the other bands, so it gets no split-off energy."]}, "run_times": {"this_property": ["r²SCAN single point, 2 runs (6 atoms): 6 s (48 k-points) and 12 s (144 k-points) on 4 vCPUs (Intel Xeon).", "r²SCAN single point with band energies, 2 runs (6 atoms, 48 k-points): 12 s (bands at 10 k-points) and 15 s (bands at 42 k-points) on 4 vCPUs (Intel Xeon).", "r²SCAN+SOC single point with band energies (6 atoms, 48 k-points, with a search for the band edges over many further k-points): 17 s on 16 vCPUs (Intel Xeon).", "Together these used 7.5 vCPU-minutes."]}}